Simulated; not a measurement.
{"material": "amorphous SiO₂/largely crystalline HfO₂ with an oxide layer of 50% B and 50% Mg", "family": "dipole layers between amorphous silica and largely crystalline hafnia", "design": {"dopant": "Mg", "codopant": "B", "share": 50}, "added_cations_1e14_per_cm2": {"B": 3.63, "Mg": 3.63}, "method": "Learned potentials made this structure. NEP89 quenched the two films, and PET-MAD relaxed them, and then, with every mass set to 25 u, melted the middle of the stack at 5000 K, held it at 3200 K for 4.5 ps, cooled it to 1400 K in 9 ps and then to 100 K, and relaxed it. r²SCAN at 500 eV (PAW, Γ point, dipole correction) then relaxed it for up to 12 steps, towards 0.12 eV/Å. Atoms tagged 0 stayed where the potentials put them, and those tagged 2 moved as one body. The undoped stacks' and crystalline oxides' values were calculated beforehand in the DFT code, with the same PAW files. A threshold shift is the vacuum step of a blank, which is the same stack with a layer of HfO₂, less this stack's.", "check_against_measurements": "This method missed its check: for six elements, differences between mean shifts were 0.32 V off, where 0.25 was allowed and predicting no change gives 0.44. That supports a large change's direction, and not its size. The other quantities are unchecked.", "limits": "There is no silicon channel, gate metal or fixed charge, and the layer was put at the interface by hand. The potentials have no explicit long-range electrostatics. PET-MAD's energies favour large dipoles more than r²SCAN's do, so it probably exaggerates differences between layers. The slab's free faces can set its gap. The melt's height is fixed by an assumed volume for each oxide, which the added thickness mostly repeats.", "note": "This is one small glass. Its step scatters from glass to glass by 0.6 to 1.2 V, depending on the layer, so only the mean of many is a prediction. A state's shares are as the DFT code divides it among the atoms, and another division would give other shares.", "zero_of_the_shifts": "The blank only adds HfO₂ to HfO₂, which should shift nothing, yet its vacuum step lies 0.26 ± 0.05 V from that of the stack with no layer, for an unknown cause. So the zero of these shifts is unsure by about that much, and those from the blank were mostly more negative than the measured ones. This layer's mean shift is negative from the blank and positive from the stack with no layer, so the calculation doesn't show which way it moves a threshold.", "threshold_shift_of_all_cells_V": {"mean": -0.23, "standard_error": 0.079, "cells": 127, "mean_from_the_stack_with_no_layer": 0.039}, "r2SCAN": {"vacuum_step_hafnia_less_silica_eV": -0.207, "slab_gap_eV": 4.141, "highest_filled_state_shares": {"O": 0.94, "Si": 0.0, "Hf": 0.04, "B": 0.0, "Mg": 0.01}, "lowest_empty_state_shares": {"O": 0.7, "Si": 0.26, "Hf": 0.01, "B": 0.0, "Mg": 0.03}, "threshold_shift_V": -1.47, "largest_force_left_eV_per_angstrom": 0.08, "dopants": {"B": {"effective_coordination_number": 3.16, "oxygen_bond_angstrom": 1.402, "share_of_its_oxygens_on_Si": 0.23, "share_of_its_oxygens_on_Hf": 0.69}, "Mg": {"effective_coordination_number": 4.3, "oxygen_bond_angstrom": 2.015, "share_of_its_oxygens_on_Si": 0.33, "share_of_its_oxygens_on_Hf": 0.67}}, "Si_O_Si_bridges": 43, "oxygens_on_one_Si": 10, "O_O_bonds": 0}, "structure_from_the_learned_potentials": {"cell_angstrom": [10.5, 10.5, 28.0], "elements": "O O O O Si O O Si Si Si O O Si O O O O Si Si O O O O O Si Si O Si O O O O O Si Si Si O Si Si Si Si O O O O O O Si O O O O O O O O O O Si Si Si O O Si O O Si O O O Si O O O Hf O O Hf O O O Hf O O Hf O Hf Hf O O O O Hf Hf Hf O O O Hf Hf O O O O O O O Hf Hf Hf Hf O O Hf Hf O O O O Hf O O Hf Hf O Hf O Hf O O O Hf O O O O O O Hf O O O O O B B B O Mg O O O Mg O Mg B O O O O O Mg", "tags": "010010111110011101101110100110101000000001110010011010100001000001101110212112121222212221121112211222222211111112221111121121121212121222221211111111111111111111", "positions_angstrom": [[6.782, 2.084, 7.288], [9.363, 8.188, 14.662], [2.41, 1.189, 8.086], [6.141, 0.869, 5.049], [3.272, 8.813, 15.269], [6.708, 7.78, 6.317], [4.972, 7.559, 11.967], [0.065, 0.263, 11.265], [10.365, 5.311, 9.603], [5.394, 8.825, 12.909], [3.277, 3.755, 12.151], [4.824, 8.987, 5.17], [7.979, 6.825, 6.735], [5.373, 2.277, 11.747], [4.407, 6.203, 9.705], [0.456, 4.026, 10.267], [10.348, 5.186, 7.97], [2.501, 0.39, 9.496], [8.213, 7.092, 9.605], [9.706, 1.882, 7.691], [1.41, 1.018, 10.588], [10.078, 6.935, 12.76], [8.9, 8.132, 10.632], [5.014, 4.557, 7.486], [5.291, 0.844, 10.972], [10.426, 5.354, 6.355], [1.465, 5.712, 5.903], [0.456, 1.757, 13.946], [2.164, 9.366, 9.117], [2.702, 5.34, 8.181], [10.246, 0.976, 12.676], [10.083, 3.88, 5.798], [5.97, 10.412, 15.836], [9.359, 0.531, 8.525], [7.016, 2.098, 5.676], [4.957, 0.007, 5.777], [5.346, 5.989, 5.227], [6.513, 0.741, 8.145], [1.21, 9.049, 7.809], [5.143, 7.518, 5.837], [9.977, 2.309, 6.144], [6.674, 7.095, 10.029], [0.461, 9.21, 11.524], [8.767, 5.598, 9.903], [9.336, 6.486, 5.86], [7.905, 10.429, 8.164], [3.832, 0.593, 10.332], [2.366, 6.455, 7.054], [0.948, 1.643, 5.81], [4.222, 9.076, 13.974], [6.235, 1.028, 9.692], [7.331, 5.355, 6.924], [0.548, 6.696, 10.31], [8.602, 1.874, 5.336], [4.163, 3.621, 9.808], [1.222, 7.476, 7.599], [6.362, 3.542, 5.275], [3.753, 7.246, 6.7], [2.174, 0.802, 6.49], [5.463, 6.491, 10.882], [5.979, 4.816, 6.205], [10.334, 9.829, 8.084], [5.356, 10.391, 7.374], [4.13, 4.898, 8.802], [1.809, 9.721, 6.461], [3.762, 7.524, 16.177], [4.714, 3.694, 11.361], [3.577, 0.885, 5.669], [9.451, 0.647, 10.153], [5.638, 5.002, 11.591], [10.302, 7.715, 11.345], [8.545, 7.534, 8.055], [7.613, 5.619, 21.125], [5.839, 4.375, 18.676], [2.361, 6.738, 21.422], [9.317, 9.363, 19.137], [8.487, 4.866, 17.34], [9.363, 1.486, 21.423], [8.901, 10.273, 15.94], [7.61, 8.145, 20.933], [2.191, 1.934, 19.175], [4.111, 4.154, 22.522], [4.103, 2.898, 20.938], [5.861, 8.111, 22.884], [2.36, 1.489, 21.423], [6.77, 8.51, 13.678], [5.863, 6.737, 21.416], [4.11, 9.404, 22.519], [2.364, 5.304, 22.951], [1.802, 8.508, 14.655], [3.107, 10.132, 16.236], [0.608, 8.145, 20.935], [7.661, 8.068, 18.837], [8.857, 0.51, 17.894], [4.035, 3.459, 18.874], [5.864, 5.303, 22.945], [0.609, 2.895, 20.94], [2.373, 4.477, 19.469], [5.436, 0.475, 17.653], [5.862, 1.487, 21.421], [9.362, 2.859, 22.893], [2.359, 8.111, 22.891], [5.861, 0.051, 22.948], [2.362, 0.053, 22.949], [4.111, 0.372, 21.129], [7.611, 2.895, 20.937], [3.648, 5.122, 17.472], [0.731, 8.842, 18.865], [5.087, 6.493, 17.432], [0.746, 3.525, 19.009], [2.127, 1.133, 17.253], [0.631, 7.957, 17.102], [7.145, 9.915, 18.17], [0.611, 9.4, 22.52], [7.612, 9.399, 22.518], [9.362, 0.05, 22.95], [4.607, 9.162, 18.322], [7.172, 7.56, 16.796], [6.037, 6.96, 19.228], [7.523, 3.31, 18.821], [9.192, 6.712, 19.041], [7.612, 0.37, 21.131], [0.076, 4.435, 15.849], [7.349, 9.114, 15.473], [9.36, 8.108, 22.888], [0.298, 9.323, 15.641], [0.412, 10.48, 17.521], [7.613, 4.153, 22.518], [0.894, 2.818, 17.049], [9.36, 5.302, 22.947], [3.593, 3.185, 14.491], [0.612, 4.152, 22.524], [0.285, 5.302, 17.809], [5.86, 2.862, 22.889], [4.015, 2.021, 17.35], [0.612, 0.368, 21.13], [0.613, 5.617, 21.131], [2.36, 2.862, 22.895], [9.363, 6.736, 21.418], [4.103, 8.147, 20.935], [9.408, 1.816, 19.29], [4.11, 5.621, 21.13], [5.779, 1.766, 19.313], [1.737, 2.431, 13.108], [3.356, 8.87, 18.765], [9.598, 6.973, 14.047], [9.407, 5.388, 18.398], [2.455, 9.932, 18.901], [1.627, 2.986, 11.172], [10.122, 2.982, 14.528], [5.626, 10.146, 11.969], [2.673, 7.615, 18.857], [3.787, 4.757, 15.525], [0.973, 0.742, 15.074], [7.601, 5.771, 15.871], [2.926, 3.116, 13.396], [7.488, 1.938, 17.387], [5.704, 5.494, 15.858], [1.753, 5.244, 15.505], [9.302, 5.833, 14.779], [9.322, 4.352, 19.404], [1.999, 6.401, 17.231]]}, "structure_after_r2SCAN": {"cell_angstrom": [10.5, 10.5, 28.0], "elements": "O O O O Si O O Si Si Si O O Si O O O O Si Si O O O O O Si Si O Si O O O O O Si Si Si O Si Si Si Si O O O O O O Si O O O O O O O O O O Si Si Si O O Si O O Si O O O Si O O O Hf O O Hf O O O Hf O O Hf O Hf Hf O O O O Hf Hf Hf O O O Hf Hf O O O O O O O Hf Hf Hf Hf O O Hf Hf O O O O Hf O O Hf Hf O Hf O Hf O O O Hf O O O O O O Hf O O O O O B B B O Mg O O O Mg O Mg B O O O O O Mg", "tags": "010010111110011101101110100110101000000001110010011010100001000001101110212112121222212221121112211222222211111112221111121121121212121222221211111111111111111111", "positions_angstrom": [[6.782, 2.084, 7.288], [9.476, 8.44, 14.498], [2.41, 1.189, 8.086], [6.141, 0.869, 5.049], [3.297, 8.968, 15.123], [6.708, 7.78, 6.317], [5.087, 7.505, 11.994], [0.093, 0.4, 11.218], [10.418, 5.401, 9.598], [5.489, 8.838, 12.873], [3.411, 3.947, 12.176], [4.824, 8.987, 5.17], [7.979, 6.825, 6.735], [5.349, 2.258, 11.752], [4.42, 6.187, 9.722], [0.578, 4.162, 10.282], [10.348, 5.186, 7.97], [2.515, 0.388, 9.491], [8.245, 7.132, 9.61], [9.706, 1.882, 7.691], [1.431, 1.12, 10.508], [10.211, 7.09, 12.662], [8.915, 8.218, 10.595], [5.014, 4.557, 7.486], [5.311, 0.833, 10.955], [10.426, 5.354, 6.355], [1.465, 5.712, 5.903], [0.512, 1.991, 13.795], [2.178, 9.366, 9.104], [2.702, 5.34, 8.181], [10.264, 1.122, 12.612], [10.083, 3.88, 5.798], [5.982, 10.7, 15.564], [9.359, 0.531, 8.525], [7.016, 2.098, 5.676], [4.957, 0.007, 5.777], [5.346, 5.989, 5.227], [6.513, 0.741, 8.145], [1.21, 9.049, 7.809], [5.143, 7.518, 5.837], [9.977, 2.309, 6.144], [6.69, 7.114, 9.958], [0.505, 9.352, 11.416], [8.827, 5.658, 9.94], [9.336, 6.486, 5.86], [7.905, 10.429, 8.164], [3.841, 0.564, 10.341], [2.366, 6.455, 7.054], [0.948, 1.643, 5.81], [4.268, 9.199, 13.835], [6.219, 1.102, 9.664], [7.331, 5.355, 6.924], [0.582, 6.838, 10.192], [8.602, 1.874, 5.336], [4.125, 3.615, 9.817], [1.222, 7.476, 7.599], [6.362, 3.542, 5.275], [3.753, 7.246, 6.7], [2.174, 0.802, 6.49], [5.533, 6.48, 10.855], [5.979, 4.816, 6.205], [10.334, 9.829, 8.084], [5.356, 10.391, 7.374], [4.13, 4.898, 8.802], [1.809, 9.721, 6.461], [3.804, 7.707, 16.051], [4.793, 3.71, 11.346], [3.577, 0.885, 5.669], [9.443, 0.727, 10.131], [5.806, 4.962, 11.47], [10.363, 7.855, 11.253], [8.545, 7.534, 8.055], [7.657, 5.963, 20.911], [5.879, 4.704, 18.4], [2.405, 7.082, 21.207], [9.356, 9.675, 18.93], [8.508, 5.115, 17.144], [9.407, 1.831, 21.209], [9.008, 10.567, 15.717], [7.655, 8.489, 20.719], [2.26, 2.292, 18.939], [4.155, 4.498, 22.307], [4.147, 3.242, 20.724], [5.906, 8.455, 22.67], [2.405, 1.833, 21.209], [6.84, 8.572, 13.684], [5.908, 7.081, 21.202], [4.155, 9.748, 22.305], [2.408, 5.648, 22.737], [1.842, 8.674, 14.454], [3.049, 10.3, 16.043], [0.652, 8.489, 20.721], [7.706, 8.345, 18.623], [8.96, 0.791, 17.676], [4.052, 3.734, 18.662], [5.909, 5.647, 22.731], [0.654, 3.239, 20.726], [2.42, 4.809, 19.278], [5.574, 0.839, 17.407], [5.907, 1.831, 21.207], [9.406, 3.204, 22.679], [2.403, 8.455, 22.677], [5.906, 0.395, 22.734], [2.407, 0.397, 22.735], [4.155, 0.716, 20.915], [7.655, 3.239, 20.723], [3.668, 5.326, 17.254], [0.812, 9.18, 18.689], [5.214, 6.588, 17.267], [0.799, 3.86, 18.802], [2.195, 1.426, 17.014], [0.702, 8.254, 16.944], [7.259, 10.119, 17.731], [0.656, 9.744, 22.306], [7.656, 9.743, 22.304], [9.407, 0.394, 22.736], [4.683, 9.61, 18.166], [7.199, 7.746, 16.619], [6.064, 7.282, 19.034], [7.591, 3.601, 18.596], [9.213, 7.004, 18.8], [7.657, 0.714, 20.917], [0.157, 4.717, 15.654], [7.403, 9.413, 15.416], [9.405, 8.452, 22.673], [0.404, 9.578, 15.466], [0.484, 10.793, 17.353], [7.658, 4.497, 22.304], [0.941, 3.12, 16.84], [9.405, 5.646, 22.733], [3.466, 3.332, 14.522], [0.657, 4.496, 22.31], [0.315, 5.605, 17.591], [5.905, 3.206, 22.675], [4.083, 2.26, 17.138], [0.657, 0.712, 20.916], [0.658, 5.961, 20.917], [2.405, 3.206, 22.681], [9.408, 7.08, 21.204], [4.147, 8.491, 20.721], [9.422, 2.145, 19.06], [4.155, 5.965, 20.916], [5.862, 2.123, 19.098], [1.828, 2.536, 12.918], [3.443, 9.251, 18.604], [9.695, 7.212, 13.929], [9.438, 5.676, 18.19], [2.511, 10.291, 18.747], [1.857, 3.108, 11.005], [10.226, 3.271, 14.296], [5.747, 10.094, 11.844], [2.75, 7.983, 18.673], [3.79, 5.051, 15.302], [1.059, 1.027, 14.944], [7.635, 6.011, 15.629], [2.947, 3.254, 13.35], [7.514, 2.182, 17.175], [5.74, 5.682, 15.596], [1.796, 5.568, 15.29], [9.352, 6.079, 14.637], [9.371, 4.668, 19.219], [2.088, 6.714, 17.062]]}, "run_times": ["melt and quench of 2 cells with the learned potential PET-MAD, 64 runs (162 atoms): 2,674 to 4,575 s each on 4 vCPUs (AMD EPYC, Intel Xeon).", "r²SCAN relaxation, 128 runs (162 atoms): 99 to 1,332 s each on 16 vCPUs (AMD EPYC, Intel Xeon).", "HSE06 single point, 4 runs (162 atoms): 365 to 832 s each on 16 vCPUs (AMD EPYC, Intel Xeon)."]}